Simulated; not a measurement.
{"formula": "La3Pd4Zn7", "space_group": "C2/m", "property": "relaxed structure and formation energy", "method": {"name": "r²SCAN", "program": "dft", "known_error": "On alloys and other crystals with few anions or none in our tests, it missed measured formation enthalpies by 0.05 eV per atom and volumes by 1.5% on average. Its competing phases and elements may have used any of our builds. Put on one zero, their energies agreed within 0.13 meV per atom in nine of ten, but about one magnetic run in fifty ended in another state."}, "notes": ["A learned potential took the relaxation's first steps, and DFT finished it. No distortion of lower symmetry was looked for, except any that an order of spins or orbitals brings, so the crystal may be unstable against one.", "The hull is built from a list of measured and predicted phases of these elements, in the same method. Most of those were relaxed by a learned potential and then loosely by DFT, which in a few left the potential's cell as it was.", "In our tests the cohesive energies of 22 transition metals missed by 0.4 eV per atom on average, and a compound carries its elements' errors in proportion.", "The states at the Fermi level are averaged over about 0.1 eV.", "A label such as La1 counts that element's sites, in the structure's order.", "The formation energy is relative to double hcp La, fcc Pd (ferromagnetic in r²SCAN, unlike the real metal; the moments lower that metal by about 10 meV per Pd atom) and hcp Zn.", "Our list of phases has no other structure of this formula, so none was compared."], "values": {"formation_energy_eV_per_atom": -0.608, "energy_above_hull_meV_per_atom": 19, "cohesive_energy_eV_per_atom": 3.36, "band_gap_eV": 0.0, "states_at_fermi_level_per_eV_per_atom": 0.52, "unenhanced_sommerfeld_coefficient_mJ_per_K2_per_mol_of_atoms": 1.23, "density_g_per_cm3": 8.06, "volume_Å3_per_atom": 19.14, "magnetic_order": "none", "dimensions_of_bonding": 3, "is_polar": false, "nearest_neighbours_Å": {"Pd–Zn": 2.56, "Zn–Zn": 2.6, "La–Pd": 2.93}, "neighbours": {"La1": "6 Pd (2 at 2.93 and 4 at 3.35 Å), 10 Zn (2 at 3.20, 4 at 3.45 and 4 at 3.54 Å) and 2 La at 3.91 Å", "La2": "6 Pd at 3.04 to 3.67 Å, 10 Zn at 3.15 to 3.39 Å and 1 La at 3.91 Å", "Pd1": "6 Zn at 2.59 to 2.77 Å and 3 La (1 at 2.93 and 2 at 3.17 Å)", "Pd2": "5 Zn at 2.56 to 2.81 Å and 5 La (2 at 3.04, 2 at 3.35 and 1 at 3.53 Å)", "Zn1": "2 Pd at 2.59 Å, 6 Zn (2 at 2.60 and 4 at 2.92 Å) and 4 La at 3.39 Å", "Zn2": "3 Zn (1 at 2.60 and 2 at 2.77 Å), 3 Pd (2 at 2.65 and 1 at 2.81 Å) and 4 La (2 at 3.18, 1 at 3.20 and 1 at 3.33 Å) [1 more Pd at 3.18 Å]", "Zn3": "4 Pd (2 at 2.64, 1 at 2.68 and 1 at 2.77 Å), 1 Zn at 2.71 Å and 5 La (2 at 3.16, 1 at 3.19 and 2 at 3.45 Å) [2 more Zn at 3.35 Å]", "Zn4": "3 Pd (1 at 2.56 and 2 at 2.68 Å), 5 Zn (1 at 2.71, 2 at 2.77 and 2 at 2.92 Å) and 4 La (1 at 3.15, 1 at 3.26 and 2 at 3.54 Å)"}, "shortest_distances_of_other_pairs_Å": {"Pd–Pd": 3.92}, "lowest_mixture_of_other_formulas": [{"formula": "LaPdZn2", "space_group": "Cmcm", "share_of_atoms": 0.571, "formation_energy_eV_per_atom": -0.618, "structure_is_by_analogy": true}, {"formula": "LaPd2Zn3", "space_group": "P6/mmm", "share_of_atoms": 0.429, "formation_energy_eV_per_atom": -0.64, "structure_is_by_analogy": true}], "energy_above_that_mixture_meV_per_atom": 19}, "structure": {"cell": {"a": 15.576, "b": 4.424, "c": 9.349, "beta": 123.7}, "sites": [["La", "2a", 0, 0, 0], ["La", "4i", 0.3016, 0, 0.3008], ["Pd", "4i", 0.1132, 0, 0.8335], ["Pd", "4i", 0.3343, 0, 0.7054], ["Zn", "2c", 0, 0, 0.5], ["Zn", "4i", 0.1316, 0, 0.4113], ["Zn", "4i", 0.3241, 0, 0.9821], ["Zn", "4i", 0.4972, 0, 0.7017]], "relaxed_in": "r²SCAN", "before_relaxation": {"source": "a calculated one from the Alexandria database", "space_group": "C2/m", "cell": {"a": 15.699, "b": 4.45, "c": 9.444, "beta": 123.66}, "sites": [["La", "2a", 0, 0, 0], ["La", "4i", 0.3013, 0, 0.2999], ["Pd", "4i", 0.1151, 0, 0.8334], ["Pd", "4i", 0.3362, 0, 0.7108], ["Zn", "2c", 0, 0, 0.5], ["Zn", "4i", 0.1365, 0, 0.4147], ["Zn", "4i", 0.3249, 0, 0.9825], ["Zn", "4i", 0.4976, 0, 0.7006]]}}, "notes_on_the_results": {"notes": ["The relaxed crystal is itself among the listed phases, one from Alexandria.", "No lower state came from starting with parallel or opposed spins."]}, "run_times": {"relaxation_and_ground_state": ["The learned potential PET-MAD, first guess at the structure, which DFT may not use (14 atoms): 15 s on 4 vCPUs (Intel Xeon).", "r²SCAN single point, 15 runs: from 12 s (14 atoms, 135 k-points, light settings) to 3.6 min (14 atoms, 135 k-points, spin-polarised, light settings) on 4 vCPUs, summing to 16 min.", "r²SCAN relaxation (14 atoms, 144 k-points, 5 steps): 32 s on 4 vCPUs (Intel Xeon 6975P-C).", "r²SCAN single point with band energies (14 atoms, 189 k-points, bands at 241 k-points): 1.9 min on 4 vCPUs (Intel Xeon 6975P-C).", "Together these used 75 vCPU-minutes."]}}